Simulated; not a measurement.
{"formula": "Sc6PdZn5", "space_group": "Cmmm", "property": "electric field gradients and quadrupole couplings", "method": {"name": "r²SCAN", "program": "dft", "known_error": "In our tests on 74 crystals, 83 quadrupole couplings of various elements lay typically 10% from the measured ones, and within 25% four times in five, though small ones can be far off."}, "notes": ["The gradients are for atoms at rest. Vzz is the tensor's principal value of largest size. A coupling is the size of eQVzz/h, for the isotope's tabulated quadrupole moment Q (Stone, IAEA, INDC(NDS)-0833, 2021). A site's number counts its element's sites in the structure's order."], "caution": "Some of these results are doubtful; see the notes after them.", "values": {"sites": {"Sc1": {"Vzz_1e21_V_per_m2": -0.6, "asymmetry": 0.9, "Vzz_axis": "along a", "isotope": "45Sc", "quadrupole_coupling_size_MHz": 3.19, "highest_NQR_line_MHz": 0.625}, "Sc2": {"Vzz_1e21_V_per_m2": -0.48, "asymmetry": 0.28, "Vzz_axis": "along its bonds to Pd and Zn", "isotope": "45Sc", "quadrupole_coupling_size_MHz": 2.56, "highest_NQR_line_MHz": 0.545}, "Pd": {"Vzz_1e21_V_per_m2": null}, "Zn1": {"Vzz_1e21_V_per_m2": 1.24, "asymmetry": 0.07, "isotope": "67Zn", "quadrupole_coupling_size_MHz": 3.65, "highest_NQR_line_MHz": 1.09}, "Zn2": {"Vzz_1e21_V_per_m2": -0.63, "asymmetry": 0.03, "isotope": "67Zn", "quadrupole_coupling_size_MHz": 1.85, "highest_NQR_line_MHz": 0.555}, "Zn3": {"Vzz_1e21_V_per_m2": null}}}, "structure": {"cell": {"a": 4.704, "b": 14.088, "c": 6.644}, "sites": [["Sc", "4k", 0, 0, 0.2479], ["Sc", "8n", 0, 0.3345, 0.2492], ["Pd", "2b", 0.5, 0, 0], ["Zn", "2c", 0.5, 0, 0.5], ["Zn", "4i", 0, 0.1697, 0], ["Zn", "4j", 0, 0.1676, 0.5]], "relaxed_in": "r²SCAN", "starting_structure": "a calculated one from the Alexandria database"}, "ground_state": {"method": "r²SCAN", "program": "dft", "energy_above_hull_meV_per_atom": 0, "magnetic_order": "none"}, "notes_on_the_results": {"notes": ["In 10²¹ V/m², Vzz comes out as +0.89 (asymmetry 0.50) at Pd and −0.06 (asymmetry 0.29) at Zn3. That isn't given as a value, since it changes much with the k-points.", "At Sc2, a coarser mesh of k-points changes the gradient by 6%.", "At Zn1 and Zn2, a coarser mesh of k-points may change the gradient by up to a quarter, or by 0.04 × 10²¹ V/m² where it is small.", "Where the asymmetry is near 1, Vzz's sign and axis say little."]}, "run_times": {"this_property": ["r²SCAN single point with electric field gradients, 2 runs (12 atoms): 10 s (432 k-points) and 12 s (900 k-points) on 16 vCPUs (AMD EPYC)."]}}